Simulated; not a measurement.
{"formula": "Mg2Ni3Zn", "space_group": "P6_3/mmc", "property": "Bader charges", "method": {"name": "r²SCAN, with Bader's analysis of the density", "program": "our DFT code", "known_error": "In our tests on over 100 crystals, our DFT code's and VASP's mean charges of an element differed by 0.01 e in the median, and by about 0.3 e at most, in perchlorates, where our DFT code's match a calculation with all the electrons."}, "notes": ["A Bader charge is not an oxidation state: in a salt it's usually smaller, and in an alloy it also counts how the atoms share the space.", "Our own script averages the atoms' charges, and gives any maximum of the density on a bond between two like atoms of a non-metal or metalloid to those atoms.", "Electrons between the atoms, as in an electride, count as an atom's unless the density has a maximum there."], "values": {"mean_charges_e": {"Mg": 1.57, "Ni": -0.95, "Zn": -0.31}, "mean_basin_volumes_Å3": {"Mg": 5.8, "Ni": 17.8, "Zn": 15.5}}, "structure": {"cell": {"a": 4.921, "c": 7.671}, "sites": [["Mg", "4f", "1/3", "2/3", 0.0655], ["Ni", "6h", 0.828, 0.656, 0.25], ["Zn", "2a", 0, 0, 0]], "relaxed_in": "r²SCAN", "starting_structure": "a calculated one from the Open Quantum Materials Database"}, "ground_state": {"method": "r²SCAN", "program": "our DFT code", "energy_above_hull_meV_per_atom": 1, "magnetic_order": "none"}, "run_times": {"this_property": ["Our DFT code, r²SCAN single point with Bader charges (12 atoms, 700 k-points): 31 s on 4 vCPUs (AMD EPYC)."]}}